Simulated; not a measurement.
{"material": "amorphous SiO₂/largely crystalline HfO₂ with an oxide layer of 50% Ca and 50% V", "family": "dipole layers between amorphous silica and largely crystalline hafnia", "design": {"dopant": "V", "codopant": "Ca", "share": 50}, "added_cations_1e14_per_cm2": {"Ca": 3.63, "V": 3.63}, "method": "Learned potentials made this structure. NEP89 quenched the two films, and PET-MAD relaxed them, and then, with every mass set to 25 u, melted the middle of the stack at 5000 K, held it at 3200 K for 4.5 ps, cooled it to 1400 K in 9 ps and then to 100 K, and relaxed it. r²SCAN at 500 eV (PAW, Γ point, dipole correction) then relaxed it for up to 12 steps, towards 0.12 eV/Å. Atoms tagged 0 stayed where the potentials put them, and those tagged 2 moved as one body. The undoped stacks' and crystalline oxides' values were calculated beforehand in the DFT code, with the same PAW files. A threshold shift is the vacuum step of a blank, which is the same stack with a layer of HfO₂, less this stack's.", "check_against_measurements": "This method missed its check: for six elements, differences between mean shifts were 0.32 V off, where 0.25 was allowed and predicting no change gives 0.44. That supports a large change's direction, and not its size. The other quantities are unchecked. No measured shift was compared for Ca. No measured shift was compared for V.", "limits": "There is no silicon channel, gate metal or fixed charge, and the layer was put at the interface by hand. The potentials have no explicit long-range electrostatics. PET-MAD's energies favour large dipoles more than r²SCAN's do, so it probably exaggerates differences between layers. The slab's free faces can set its gap. The melt's height is fixed by an assumed volume for each oxide, which the added thickness mostly repeats.", "note": "This is one small glass. Its step scatters from glass to glass by 0.6 to 1.2 V, depending on the layer, so only the mean of many is a prediction. A state's shares are as the DFT code divides it among the atoms, and another division would give other shares.", "zero_of_the_shifts": "The blank only adds HfO₂ to HfO₂, which should shift nothing, yet its vacuum step lies 0.26 ± 0.05 V from that of the stack with no layer, for an unknown cause. So the zero of these shifts is unsure by about that much, and those from the blank were mostly more negative than the measured ones.", "threshold_shift_of_all_cells_V": {"mean": -0.454, "standard_error": 0.074, "cells": 126, "mean_from_the_stack_with_no_layer": -0.197}, "r2SCAN": {"vacuum_step_hafnia_less_silica_eV": -0.759, "slab_gap_eV": 1.972, "highest_filled_state_shares": {"O": 0.95, "Si": 0.0, "Hf": 0.05, "Ca": 0.0, "V": 0.0}, "lowest_empty_state_shares": {"O": 0.24, "Si": 0.0, "Hf": 0.03, "Ca": 0.0, "V": 0.73}, "threshold_shift_V": -0.915, "largest_force_left_eV_per_angstrom": 0.344, "dopants": {"Ca": {"effective_coordination_number": 4.91, "oxygen_bond_angstrom": 2.358, "share_of_its_oxygens_on_Si": 0.29, "share_of_its_oxygens_on_Hf": 0.65}, "V": {"effective_coordination_number": 3.67, "oxygen_bond_angstrom": 1.729, "share_of_its_oxygens_on_Si": 0.06, "share_of_its_oxygens_on_Hf": 0.75}}, "Si_O_Si_bridges": 47, "oxygens_on_one_Si": 3, "O_O_bonds": 0}, "structure_from_the_learned_potentials": {"cell_angstrom": [10.5, 10.5, 29.0], "elements": "O O O Si O O O Si Si Si O O O O Si O O O O O O O O O O Si Si O O O Si Si O Si O O Si O O O Si Si Si O Si O O Si O O O O O O O O Si O Si O O Si Si O Si O Si Si O Si O O O Hf O O Hf O O Hf O O O Hf O O Hf Hf Hf O O Hf Hf O O O Hf Hf O O O O O O O Hf O Hf Hf Hf O O O O O O O Hf O O Hf O O Hf O Hf O O O Hf Hf O Hf O O O O O O O O Hf Hf O Ca V O O O O O O O O O Ca V O O Ca V V O O Ca O", "tags": "1001110110101101100000101001101011100010000010100111001000101100001101112212211111121222211122112122221221111212122211112211211111112121122221211111111111111111111111", "positions_angstrom": [[8.371, 10.267, 11.878], [8.244, 7.063, 5.004], [1.873, 1.411, 6.823], [1.872, 3.677, 11.189], [1.417, 5.104, 11.824], [2.549, 6.287, 9.922], [1.326, 9.439, 7.092], [7.026, 6.365, 10.678], [9.947, 2.742, 9.416], [7.905, 9.722, 8.299], [7.403, 2.358, 12.012], [9.821, 8.393, 6.282], [7.967, 7.657, 11.081], [2.017, 2.645, 12.475], [4.308, 3.884, 6.212], [1.449, 0.127, 11.616], [5.684, 3.33, 10.144], [9.495, 9.501, 8.629], [7.973, 9.884, 5.088], [5.726, 4.216, 5.489], [7.394, 2.097, 5.356], [3.8, 10.243, 7.317], [9.98, 1.542, 12.653], [7.485, 3.846, 7.405], [7.36, 5.922, 9.148], [7.238, 3.66, 5.793], [0.405, 1.994, 6.572], [0.798, 2.942, 10.254], [7.206, 5.012, 11.594], [1.698, 5.361, 7.559], [4.694, 7.892, 12.134], [2.68, 9.256, 7.94], [3.224, 3.806, 10.34], [2.185, 9.307, 11.05], [9.037, 1.654, 10.165], [7.784, 0.582, 7.418], [1.443, 4.853, 6.028], [3.001, 4.612, 5.518], [5.342, 3.807, 12.89], [8.394, 4.509, 5.014], [8.338, 4.94, 8.263], [3.43, 1.327, 7.213], [1.965, 6.646, 8.498], [0.536, 7.417, 8.555], [7.349, 9.177, 11.196], [4.382, 4.26, 7.816], [9.281, 4.204, 9.332], [0.031, 8.687, 7.685], [7.431, 8.528, 7.261], [2.283, 9.602, 9.47], [6.036, 9.128, 12.136], [4.99, 7.852, 13.809], [0.649, 3.451, 5.936], [0.347, 5.81, 5.225], [7.064, 9.713, 9.674], [4.195, 2.248, 6.125], [9.213, 5.822, 5.54], [9.158, 5.789, 7.167], [6.34, 3.579, 11.657], [9.852, 1.128, 5.692], [3.682, 9.063, 11.571], [1.121, 1.283, 12.684], [8.248, 0.815, 5.865], [3.086, 7.684, 7.879], [8.273, 8.459, 5.845], [10.147, 2.132, 7.968], [2.157, 6.519, 11.473], [4.317, 3.353, 9.223], [3.798, 1.894, 8.685], [8.643, 1.375, 11.693], [1.338, 7.951, 11.484], [5.523, 6.902, 11.051], [9.111, 1.021, 21.72], [5.188, 9.858, 22.421], [8.973, 3.22, 18.236], [3.914, 2.715, 23.619], [5.387, 6.178, 22.108], [8.391, 6.648, 14.031], [9.508, 7.766, 21.278], [2.312, 4.321, 19.78], [4.451, 7.336, 17.597], [6.786, 5.647, 18.834], [6.652, 2.448, 19.83], [2.807, 7.741, 23.365], [5.576, 9.296, 16.027], [1.019, 4.391, 21.926], [5.281, 2.645, 22.078], [7.741, 0.978, 23.257], [0.35, 6.387, 21.908], [1.426, 0.678, 14.13], [6.89, 8.816, 18.257], [7.854, 4.1, 19.576], [2.567, 4.394, 23.228], [3.368, 9.696, 23.814], [8.884, 3.804, 21.4], [7.074, 6.891, 21.092], [10.449, 2.589, 22.185], [2.261, 0.813, 19.948], [5.987, 8.126, 22.91], [6.836, 5.966, 23.606], [3.774, 4.298, 21.583], [6.302, 4.364, 21.701], [1.406, 1.08, 18.052], [8.701, 9.499, 23.219], [1.113, 8.336, 22.456], [0.291, 6.113, 18.274], [5.318, 9.777, 20.094], [6.973, 0.374, 19.696], [7.46, 10.07, 16.613], [7.962, 7.6, 22.78], [0.326, 10.181, 16.393], [9.11, 2.648, 23.738], [3.771, 2.088, 19.115], [1.436, 2.724, 23.791], [1.538, 6.15, 23.669], [1.091, 0.732, 22.25], [7.223, 10.204, 14.387], [8.144, 7.671, 19.514], [1.572, 7.371, 17.298], [3.691, 2.114, 16.321], [10.199, 9.828, 21.657], [3.841, 7.768, 21.707], [1.337, 2.527, 20.414], [2.059, 0.818, 16.062], [6.125, 0.035, 23.996], [5.269, 5.52, 17.53], [4.553, 0.29, 14.031], [1.202, 4.363, 18.15], [2.905, 9.533, 19.107], [4.65, 9.193, 18.104], [9.814, 1.67, 17.396], [5.802, 3.409, 17.339], [7.873, 4.292, 23.104], [8.149, 9.493, 20.542], [6.404, 0.917, 21.692], [1.399, 6.15, 20.09], [9.208, 5.791, 19.496], [6.635, 2.731, 23.587], [9.266, 6.024, 23.116], [3.791, 0.919, 21.743], [3.992, 6.006, 23.627], [1.101, 9.175, 18.003], [2.667, 1.114, 23.389], [3.901, 4.829, 18.757], [3.149, 7.098, 15.656], [4.777, 2.167, 17.701], [1.853, 4.994, 14.99], [10.014, 4.154, 14.1], [2.996, 9.679, 16.62], [8.476, 0.409, 18.273], [3.45, 6.681, 12.406], [9.886, 5.722, 16.315], [4.6, 5.307, 15.582], [0.635, 2.609, 15.994], [8.631, 1.119, 15.896], [9.611, 10.233, 14.406], [8.535, 6.81, 15.643], [8.654, 8.545, 15.926], [5.747, 0.668, 17.742], [3.672, 3.63, 14.418], [5.624, 9.612, 14.278], [0.369, 4.318, 15.423], [9.892, 8.073, 18.478], [7.068, 6.229, 16.19], [6.186, 5.734, 14.019], [0.596, 10.061, 19.907]]}, "structure_after_r2SCAN": {"cell_angstrom": [10.5, 10.5, 29.0], "elements": "O O O Si O O O Si Si Si O O O O Si O O O O O O O O O O Si Si O O O Si Si O Si O O Si O O O Si Si Si O Si O O Si O O O O O O O O Si O Si O O Si Si O Si O Si Si O Si O O O Hf O O Hf O O Hf O O O Hf O O Hf Hf Hf O O Hf Hf O O O Hf Hf O O O O O O O Hf O Hf Hf Hf O O O O O O O Hf O O Hf O O Hf O Hf O O O Hf Hf O Hf O O O O O O O O Hf Hf O Ca V O O O O O O O O O Ca V O O Ca V V O O Ca O", "tags": "1001110110101101100000101001101011100010000010100111001000101100001101112212211111121222211122112122221221111212122211112211211111112121122221211111111111111111111111", "positions_angstrom": [[8.345, 10.239, 11.888], [8.244, 7.063, 5.004], [1.873, 1.411, 6.823], [1.909, 3.626, 11.197], [1.433, 5.049, 11.828], [2.541, 6.255, 9.912], [1.326, 9.439, 7.092], [7.004, 6.367, 10.64], [9.964, 2.731, 9.424], [7.905, 9.722, 8.299], [7.467, 2.351, 11.97], [9.821, 8.393, 6.282], [7.929, 7.653, 11.094], [2.057, 2.538, 12.427], [4.308, 3.884, 6.212], [1.364, 0.065, 11.54], [5.733, 3.295, 10.082], [9.495, 9.501, 8.629], [7.973, 9.884, 5.088], [5.726, 4.216, 5.489], [7.394, 2.097, 5.356], [3.8, 10.243, 7.317], [10.014, 1.463, 12.674], [7.485, 3.846, 7.405], [7.362, 5.941, 9.116], [7.238, 3.66, 5.793], [0.405, 1.994, 6.572], [0.837, 2.964, 10.208], [7.189, 5.008, 11.548], [1.698, 5.361, 7.559], [4.683, 7.854, 12.099], [2.68, 9.256, 7.94], [3.273, 3.79, 10.364], [2.154, 9.255, 11.047], [9.113, 1.603, 10.182], [7.784, 0.582, 7.418], [1.443, 4.853, 6.028], [3.001, 4.612, 5.518], [5.392, 3.709, 12.83], [8.394, 4.509, 5.014], [8.338, 4.94, 8.263], [3.43, 1.327, 7.213], [1.965, 6.646, 8.498], [0.536, 7.417, 8.555], [7.31, 9.176, 11.191], [4.382, 4.26, 7.816], [9.251, 4.176, 9.341], [0.031, 8.687, 7.685], [7.431, 8.528, 7.261], [2.304, 9.564, 9.474], [5.978, 9.135, 12.096], [5.064, 7.732, 13.748], [0.649, 3.451, 5.936], [0.347, 5.81, 5.225], [7.053, 9.711, 9.664], [4.195, 2.248, 6.125], [9.213, 5.822, 5.54], [9.158, 5.789, 7.167], [6.378, 3.534, 11.593], [9.852, 1.128, 5.692], [3.635, 9.04, 11.623], [1.15, 1.195, 12.672], [8.248, 0.815, 5.865], [3.086, 7.684, 7.879], [8.273, 8.459, 5.845], [10.147, 2.132, 7.968], [2.155, 6.461, 11.468], [4.333, 3.344, 9.218], [3.798, 1.894, 8.685], [8.692, 1.334, 11.706], [1.32, 7.889, 11.485], [5.495, 6.901, 10.969], [9.226, 0.598, 21.523], [5.302, 9.434, 22.224], [9.241, 2.854, 18.086], [4.028, 2.292, 23.421], [5.501, 5.755, 21.911], [8.668, 6.342, 13.924], [9.634, 7.37, 21.096], [2.564, 3.728, 19.536], [4.64, 6.878, 17.638], [7.12, 5.331, 18.596], [6.661, 2.115, 19.534], [2.922, 7.317, 23.168], [5.677, 8.905, 15.975], [1.134, 3.968, 21.728], [5.395, 2.222, 21.881], [7.855, 0.555, 23.059], [0.464, 5.964, 21.711], [1.529, 0.485, 14.042], [7.055, 8.518, 18.11], [8.075, 3.715, 19.377], [2.681, 3.971, 23.031], [3.482, 9.272, 23.616], [8.97, 3.326, 21.204], [7.193, 6.466, 20.892], [10.563, 2.166, 21.988], [2.405, 0.416, 19.827], [6.101, 7.703, 22.713], [6.95, 5.542, 23.408], [3.888, 3.875, 21.386], [6.416, 3.94, 21.504], [1.657, 0.664, 17.87], [8.816, 9.076, 23.022], [1.227, 7.912, 22.258], [0.544, 5.723, 18.235], [5.476, 9.311, 19.988], [7.102, -0.021, 19.525], [7.575, 9.837, 16.511], [8.076, 7.176, 22.583], [0.592, 9.812, 16.202], [9.224, 2.225, 23.541], [3.839, 1.76, 19.211], [1.55, 2.301, 23.593], [1.652, 5.726, 23.472], [1.206, 0.309, 22.053], [7.04, 10.237, 14.397], [8.313, 7.262, 19.345], [1.783, 6.984, 17.242], [3.892, 1.842, 16.492], [10.313, 9.405, 21.46], [3.955, 7.345, 21.51], [1.357, 2.119, 20.17], [2.426, 0.412, 15.915], [6.239, -0.388, 23.799], [5.577, 5.15, 17.325], [4.276, 0.081, 14.398], [1.49, 4.005, 17.905], [3.032, 9.138, 19.04], [4.79, 8.788, 18.07], [10.093, 1.279, 17.256], [6.19, 3.06, 17.016], [7.988, 3.868, 22.906], [8.282, 9.08, 20.351], [6.519, 0.493, 21.494], [1.703, 5.652, 19.942], [9.479, 5.36, 19.513], [6.749, 2.307, 23.389], [9.38, 5.601, 22.919], [3.905, 0.495, 21.545], [4.106, 5.583, 23.43], [1.261, 8.808, 17.85], [2.781, 0.691, 23.192], [4.32, 3.983, 18.417], [3.301, 6.777, 15.611], [5.051, 2.083, 17.809], [2.102, 4.67, 14.96], [10.252, 3.886, 14.082], [3.171, 9.208, 16.56], [8.621, 0.119, 18.126], [3.46, 6.64, 12.376], [10.082, 5.438, 16.243], [4.834, 5.082, 15.438], [0.86, 2.286, 15.902], [8.89, 0.754, 15.756], [9.819, 9.934, 14.301], [8.774, 6.548, 15.53], [8.745, 8.324, 15.702], [5.813, 0.355, 17.722], [3.919, 3.306, 14.496], [5.533, 9.485, 14.36], [0.613, 4.004, 15.412], [10.022, 7.635, 18.263], [7.279, 5.982, 16.037], [6.348, 5.624, 13.89], [0.658, 9.685, 19.689]]}, "run_times": ["melt and quench of 2 cells with the learned potential PET-MAD, 64 runs (166 atoms): 2,355 to 5,177 s each on 4 vCPUs (AMD EPYC, Intel Xeon).", "r²SCAN relaxation, 128 runs (166 atoms): 123 to 894 s each on 16 vCPUs (AMD EPYC, Intel Xeon).", "HSE06 single point, 4 runs (166 atoms): 862 to 1,132 s each on 16 vCPUs (Intel Xeon)."]}